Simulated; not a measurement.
{"material": "amorphous Ga₀.₇Al₀.₃O₀.₉₁N₀.₃₉ on GaN", "family": "amorphous insulators on GaN and silicon carbide", "design": {"channel": "GaN", "host": "Ga", "guest": "Al", "share": 0.3, "nitrogen": 0.3}, "what": "one periodic stack of amorphous Ga₀.₇Al₀.₃O₀.₉₁N₀.₃₉ and GaN(0001), with two interfaces", "formula": "Al18Ga162H18N146O60", "method": "Quenched from the melt with the learned potential PET-MAD, and partly relaxed in r²SCAN with the channel's inner planes held. The barriers use this stack's line-up, HSE06 edges for the channel, and dielectric-dependent PBE0 edges for the vibrating glass. The channel is two mirrored halves, whose backs are capped with hydrogen and face each other across a gap.", "check_against_measurements": {"summary": "Barriers for holes were compared with 18 photoemission values from three groups, mostly of simple oxides on GaN. A change of insulator within one group's values was 0.63 eV off, against 1.03 eV for predicting no change, but among the metal oxides alone it was hardly better than predicting no change. Barriers for electrons failed the same check (1.6 eV off, no better than no change), and oxynitrides, the interface's own dipole and the other properties are unchecked.", "properties": {"barrier for holes": {"bar": "missed, with an error in a change of 0.63 eV, where 0.5 was allowed and predicting no change gives 1.03", "least_change_taken_as_resolved": "0.65 eV"}}, "failed": {"barrier for electrons": "an error in a change of 1.63 eV, against a bar of 0.50 and 1.60 for predicting no change"}}, "known_limit": "Against 12 measured cases on GaN and SiC, ten of this method's conduction edges were within about 0.8 eV, as often high as low. MgO's was about 3 eV too low, and that of an oxide of Al and Ti 1.5 eV too high. So a change in the barrier for electrons between insulators was no better than predicting none.", "caveats": ["By our own rule, a cell is partly crystallised if its cations' strongest Bragg peak is over half a perfect crystal's. Glassy ones have 0.15 to 0.4 of it, and some lie between.", "The hybrid's gaps of these glasses can miss those of real films by about 2 eV either way. Silica's is 9.9 eV against a measured 8.9 (Afanas'ev and Stesmans, 2000), and MgO's barriers on GaN are 2.3 eV for holes and 0.1 for electrons, against a measured 1.2 and 2.8 (Supardan and colleagues, 2019)."], "against_photoemission": "This very pair wasn't compared. In the check's Ga₂O₃ on GaN, the insulator's conduction edge over the channel's valence edge is 0.38 eV below one group's measured value, and the barrier for holes is within 0.1 eV of one group's measured value. Nitrogen moves the valence edge, and this design may miss by another amount.", "quench_ps": 14.1, "partly_crystallised": false, "strongest_bragg_peak_of_the_cations": 0.272, "barriers_ev": {"electrons": 0.965, "holes": -0.087}, "r2scan_gap_at_one_k_point_ev": 0.761, "largest_force_left_ev_angstrom": 0.027, "structure_from_learned_potential": {"lattice_angstrom": [[9.567, 5.524, 0.0], [-9.567, 5.524, 0.0], [0.0, 0.0, 48.655]], "sites_fractional": [["Ga", 0.9961, 0.4993, 0.5765], ["Ga", 0.1629, 0.8321, 0.5778], ["Ga", 0.9947, 0.0017, 0.5759], ["Ga", 0.1636, 0.3343, 0.5764], ["Ga", 0.3343, 0.6712, 0.5771], ["Ga", 0.3264, 0.1678, 0.5759], ["Ga", 0.4974, 0.5016, 0.5775], ["Ga", 0.6648, 0.8342, 0.5769], ["Ga", 0.4951, 0.0007, 0.5758], ["Ga", 0.6637, 0.3377, 0.5756], ["Ga", 0.8322, 0.6676, 0.577], ["Ga", 0.829, 0.1681, 0.5755], ["N", 0.1642, 0.6663, 0.5646], ["N", 0.3265, 0.9993, 0.5634], ["N", 0.1613, 0.168, 0.5627], ["N", 0.3306, 0.5021, 0.5644], ["N", 0.4968, 0.8351, 0.5625], ["N", 0.4948, 0.3347, 0.5632], ["N", 0.6655, 0.6659, 0.5638], ["N", 0.8306, 0.002, 0.5628], ["N", 0.6626, 0.1689, 0.5629], ["N", 0.8325, 0.5022, 0.5628], ["N", 0.998, 0.8348, 0.5644], ["N", 0.9982, 0.3351, 0.5635], ["Ga", 0.1668, 0.6669, 0.5237], ["Ga", 0.3325, 0.9997, 0.5234], ["Ga", 0.1662, 0.1668, 0.523], ["Ga", 0.3334, 0.5006, 0.5237], ["Ga", 0.4997, 0.8335, 0.5231], ["Ga", 0.4994, 0.3338, 0.5232], ["Ga", 0.6666, 0.6665, 0.5237], ["Ga", 0.8327, 0.9998, 0.5231], ["Ga", 0.666, 0.1667, 0.5231], ["Ga", 0.8332, 0.5004, 0.5231], ["Ga", 0.9999, 0.8334, 0.5236], ["Ga", 0.9999, 0.3336, 0.5232], ["N", 0.0, 0.5, 0.5101], ["N", 0.1667, 0.8333, 0.5101], ["N", 0.0, 0.0, 0.5101], ["N", 0.1667, 0.3333, 0.5101], ["N", 0.3333, 0.6667, 0.5101], ["N", 0.3333, 0.1667, 0.5101], ["N", 0.5, 0.5, 0.5101], ["N", 0.6667, 0.8333, 0.5101], ["N", 0.5, 0.0, 0.5101], ["N", 0.6667, 0.3333, 0.5101], ["N", 0.8333, 0.6667, 0.5101], ["N", 0.8333, 0.1667, 0.5101], ["Ga", 0.0, 0.5, 0.4699], ["Ga", 0.1667, 0.8333, 0.4699], ["Ga", 0.0, 0.0, 0.4699], ["Ga", 0.1667, 0.3333, 0.4699], ["Ga", 0.3333, 0.6667, 0.4699], ["Ga", 0.3333, 0.1667, 0.4699], ["Ga", 0.5, 0.5, 0.4699], ["Ga", 0.6667, 0.8333, 0.4699], ["Ga", 0.5, 0.0, 0.4699], ["Ga", 0.6667, 0.3333, 0.4699], ["Ga", 0.8333, 0.6667, 0.4699], ["Ga", 0.8333, 0.1667, 0.4699], ["N", 0.1667, 0.6667, 0.4568], ["N", 0.3333, 1.0, 0.4568], ["N", 0.1667, 0.1667, 0.4568], ["N", 0.3333, 0.5, 0.4568], ["N", 0.5, 0.8333, 0.4568], ["N", 0.5, 0.3333, 0.4568], ["N", 0.6667, 0.6667, 0.4568], ["N", 0.8333, 1.0, 0.4568], ["N", 0.6667, 0.1667, 0.4568], ["N", 0.8333, 0.5, 0.4568], ["N", 0.0, 0.8333, 0.4568], ["N", 1.0, 0.3333, 0.4568], ["Ga", 0.1667, 0.6667, 0.4165], ["Ga", 0.3333, 1.0, 0.4165], ["Ga", 0.1667, 0.1667, 0.4165], ["Ga", 0.3333, 0.5, 0.4165], ["Ga", 0.5, 0.8333, 0.4165], ["Ga", 0.5, 0.3333, 0.4165], ["Ga", 0.6667, 0.6667, 0.4165], ["Ga", 0.8333, 1.0, 0.4165], ["Ga", 0.6667, 0.1667, 0.4165], ["Ga", 0.8333, 0.5, 0.4165], ["Ga", 0.0, 0.8333, 0.4165], ["Ga", 1.0, 0.3333, 0.4165], ["N", 0.0, 0.5, 0.4034], ["N", 0.1667, 0.8333, 0.4034], ["N", 0.0, 0.0, 0.4034], ["N", 0.1667, 0.3333, 0.4034], ["N", 0.3333, 0.6667, 0.4034], ["N", 0.3333, 0.1667, 0.4034], ["N", 0.5, 0.5, 0.4034], ["N", 0.6667, 0.8333, 0.4034], ["N", 0.5, 0.0, 0.4034], ["N", 0.6667, 0.3333, 0.4034], ["N", 0.8333, 0.6667, 0.4034], ["N", 0.8333, 0.1667, 0.4034], ["Ga", 0.0, 0.5, 0.3631], ["Ga", 0.1667, 0.8333, 0.3631], ["Ga", 0.0, 0.0, 0.3631], ["Ga", 0.1667, 0.3333, 0.3631], ["Ga", 0.3333, 0.6667, 0.3631], ["Ga", 0.3333, 0.1667, 0.3631], ["Ga", 0.5, 0.5, 0.3631], ["Ga", 0.6667, 0.8333, 0.3631], ["Ga", 0.5, 0.0, 0.3631], ["Ga", 0.6667, 0.3333, 0.3631], ["Ga", 0.8333, 0.6667, 0.3631], ["Ga", 0.8333, 0.1667, 0.3631], ["N", 0.1667, 0.6667, 0.35], ["N", 0.3333, 1.0, 0.35], ["N", 0.1667, 0.1667, 0.35], ["N", 0.3333, 0.5, 0.35], ["N", 0.5, 0.8333, 0.35], ["N", 0.5, 0.3333, 0.35], ["N", 0.6667, 0.6667, 0.35], ["N", 0.8333, 1.0, 0.35], ["N", 0.6667, 0.1667, 0.35], ["N", 0.8333, 0.5, 0.35], ["N", 0.0, 0.8333, 0.35], ["N", 1.0, 0.3333, 0.35], ["H", 0.3333, 1.0, 0.329], ["H", 0.1667, 0.1667, 0.329], ["H", 0.3333, 0.5, 0.329], ["H", 0.5, 0.8333, 0.329], ["H", 0.6667, 0.6667, 0.329], ["H", 0.6667, 0.1667, 0.329], ["H", 0.8333, 0.5, 0.329], ["H", 0.0, 0.8333, 0.329], ["H", 1.0, 0.3333, 0.329], ["Ga", 0.0024, 0.4977, 0.0], ["Ga", 0.1748, 0.8401, 0.0013], ["Ga", 0.0033, 0.0015, 0.0], ["Ga", 0.1754, 0.3344, 0.9985], ["Ga", 0.3337, 0.6607, 0.9989], ["Ga", 0.342, 0.1712, 0.0002], ["Ga", 0.5071, 0.5016, 0.0005], ["Ga", 0.6694, 0.8351, 0.9998], ["Ga", 0.5023, 0.9974, 0.0008], ["Ga", 0.6724, 0.333, 0.0022], ["Ga", 0.8408, 0.6698, 0.0023], ["Ga", 0.8387, 0.1659, 0.0016], ["N", 0.1687, 0.6676, 0.0118], ["N", 0.3402, 0.0041, 0.014], ["N", 0.1716, 0.1658, 0.0123], ["N", 0.3396, 0.5003, 0.0138], ["N", 0.5001, 0.8297, 0.013], ["N", 0.5067, 0.3358, 0.0139], ["N", 0.6725, 0.6699, 0.0136], ["N", 0.8366, 0.9993, 0.0135], ["N", 0.6695, 0.164, 0.0135], ["N", 0.8391, 0.5016, 0.0136], ["N", 0.0067, 0.8371, 0.0137], ["N", 0.0069, 0.3339, 0.013], ["Ga", 0.1673, 0.6667, 0.053], ["Ga", 0.3345, 0.001, 0.0538], ["Ga", 0.1674, 0.1669, 0.0529], ["Ga", 0.3339, 0.5001, 0.0533], ["Ga", 0.4998, 0.8323, 0.0532], ["Ga", 0.5004, 0.3339, 0.0538], ["Ga", 0.6667, 0.667, 0.0535], ["Ga", 0.8336, 0.9994, 0.0536], ["Ga", 0.6667, 0.1657, 0.0538], ["Ga", 0.8344, 0.5003, 0.0539], ["Ga", 0.0012, 0.8345, 0.0538], ["Ga", 0.0017, 0.3336, 0.0533], ["N", 0.0, 0.5, 0.0665], ["N", 0.1667, 0.8333, 0.0665], ["N", 0.0, 0.0, 0.0665], ["N", 0.1667, 0.3333, 0.0665], ["N", 0.3333, 0.6667, 0.0665], ["N", 0.3333, 0.1667, 0.0665], ["N", 0.5, 0.5, 0.0665], ["N", 0.6667, 0.8333, 0.0665], ["N", 0.5, 0.0, 0.0665], ["N", 0.6667, 0.3333, 0.0665], ["N", 0.8333, 0.6667, 0.0665], ["N", 0.8333, 0.1667, 0.0665], ["Ga", 0.0, 0.5, 0.1068], ["Ga", 0.1667, 0.8333, 0.1068], ["Ga", 0.0, 0.0, 0.1068], ["Ga", 0.1667, 0.3333, 0.1068], ["Ga", 0.3333, 0.6667, 0.1068], ["Ga", 0.3333, 0.1667, 0.1068], ["Ga", 0.5, 0.5, 0.1068], ["Ga", 0.6667, 0.8333, 0.1068], ["Ga", 0.5, 0.0, 0.1068], ["Ga", 0.6667, 0.3333, 0.1068], ["Ga", 0.8333, 0.6667, 0.1068], ["Ga", 0.8333, 0.1667, 0.1068], ["N", 0.1667, 0.6667, 0.1199], ["N", 0.3333, 1.0, 0.1199], ["N", 0.1667, 0.1667, 0.1199], ["N", 0.3333, 0.5, 0.1199], ["N", 0.5, 0.8333, 0.1199], ["N", 0.5, 0.3333, 0.1199], ["N", 0.6667, 0.6667, 0.1199], ["N", 0.8333, 1.0, 0.1199], ["N", 0.6667, 0.1667, 0.1199], ["N", 0.8333, 0.5, 0.1199], ["N", 0.0, 0.8333, 0.1199], ["N", 1.0, 0.3333, 0.1199], ["Ga", 0.1667, 0.6667, 0.1601], ["Ga", 0.3333, 1.0, 0.1601], ["Ga", 0.1667, 0.1667, 0.1601], ["Ga", 0.3333, 0.5, 0.1601], ["Ga", 0.5, 0.8333, 0.1601], ["Ga", 0.5, 0.3333, 0.1601], ["Ga", 0.6667, 0.6667, 0.1601], ["Ga", 0.8333, 1.0, 0.1601], ["Ga", 0.6667, 0.1667, 0.1601], ["Ga", 0.8333, 0.5, 0.1601], ["Ga", 0.0, 0.8333, 0.1601], ["Ga", 1.0, 0.3333, 0.1601], ["N", 0.0, 0.5, 0.1733], ["N", 0.1667, 0.8333, 0.1733], ["N", 0.0, 0.0, 0.1733], ["N", 0.1667, 0.3333, 0.1733], ["N", 0.3333, 0.6667, 0.1733], ["N", 0.3333, 0.1667, 0.1733], ["N", 0.5, 0.5, 0.1733], ["N", 0.6667, 0.8333, 0.1733], ["N", 0.5, 0.0, 0.1733], ["N", 0.6667, 0.3333, 0.1733], ["N", 0.8333, 0.6667, 0.1733], ["N", 0.8333, 0.1667, 0.1733], ["Ga", 0.0, 0.5, 0.2135], ["Ga", 0.1667, 0.8333, 0.2135], ["Ga", 0.0, 0.0, 0.2135], ["Ga", 0.1667, 0.3333, 0.2135], ["Ga", 0.3333, 0.6667, 0.2135], ["Ga", 0.3333, 0.1667, 0.2135], ["Ga", 0.5, 0.5, 0.2135], ["Ga", 0.6667, 0.8333, 0.2135], ["Ga", 0.5, 0.0, 0.2135], ["Ga", 0.6667, 0.3333, 0.2135], ["Ga", 0.8333, 0.6667, 0.2135], ["Ga", 0.8333, 0.1667, 0.2135], ["N", 0.1667, 0.6667, 0.2267], ["N", 0.3333, 1.0, 0.2267], ["N", 0.1667, 0.1667, 0.2267], ["N", 0.3333, 0.5, 0.2267], ["N", 0.5, 0.8333, 0.2267], ["N", 0.5, 0.3333, 0.2267], ["N", 0.6667, 0.6667, 0.2267], ["N", 0.8333, 1.0, 0.2267], ["N", 0.6667, 0.1667, 0.2267], ["N", 0.8333, 0.5, 0.2267], ["N", 0.0, 0.8333, 0.2267], ["N", 1.0, 0.3333, 0.2267], ["H", 0.3333, 1.0, 0.2476], ["H", 0.1667, 0.1667, 0.2476], ["H", 0.3333, 0.5, 0.2476], ["H", 0.5, 0.8333, 0.2476], ["H", 0.6667, 0.6667, 0.2476], ["H", 0.6667, 0.1667, 0.2476], ["H", 0.8333, 0.5, 0.2476], ["H", 0.0, 0.8333, 0.2476], ["H", 1.0, 0.3333, 0.2476], ["O", 0.0507, 0.8311, 0.9122], ["O", 0.9689, 0.247, 0.7261], ["O", 0.3877, 0.08, 0.7024], ["O", 0.9793, 0.6055, 0.6665], ["O", 0.2285, 0.0371, 0.7859], ["N", 0.6564, 0.8354, 0.6147], ["Al", 0.3218, 0.8984, 0.6988], ["Al", 0.588, 0.2153, 0.6885], ["Ga", 0.9849, 0.0052, 0.684], ["O", 0.0956, 0.1576, 0.824], ["O", 0.2021, 0.6969, 0.8076], ["O", 0.4829, 0.2195, 0.6617], ["N", 0.1567, 0.8216, 0.6192], ["Ga", 0.8025, 0.6446, 0.7516], ["N", 0.8535, 0.0124, 0.9063], ["Ga", 0.2434, 0.5519, 0.8887], ["O", 0.6501, 0.0025, 0.6642], ["Al", 0.6899, 0.6778, 0.9504], ["O", 0.985, 0.4696, 0.9612], ["Al", 0.058, 0.6862, 0.8871], ["O", 0.129, 0.1406, 0.7094], ["N", 0.3793, 0.5131, 0.9091], ["Al", 0.6879, 0.6862, 0.6899], ["O", 0.5009, 0.1417, 0.7549], ["O", 0.9813, 0.9875, 0.9612], ["Ga", 0.7409, 0.497, 0.8854], ["N", 0.4065, 0.5435, 0.7733], ["O", 0.6926, 0.3336, 0.9639], ["Ga", 0.7121, 0.1635, 0.7878], ["O", 0.7254, 0.3248, 0.8679], ["Ga", 0.1037, 0.5979, 0.6953], ["O", 0.9136, 0.5196, 0.9031], ["N", 0.9675, 0.1634, 0.6687], ["O", 0.0827, 0.492, 0.7623], ["Ga", 0.0811, 0.6402, 0.7802], ["N", 0.625, 0.482, 0.7613], ["Al", 0.9924, 0.6522, 0.6315], ["O", 0.6975, 0.7418, 0.7542], ["Al", 0.4245, 0.137, 0.7888], ["O", 0.4697, 0.9647, 0.9625], ["Ga", 0.0568, 0.9029, 0.7719], ["N", 0.5215, 0.6961, 0.6672], ["Ga", 0.0122, 0.8447, 0.9474], ["Ga", 0.5447, 0.6451, 0.8443], ["Ga", 0.5744, 0.0259, 0.7376], ["O", 0.1684, 0.7681, 0.7109], ["Ga", 0.22, 0.4577, 0.7781], ["O", 0.1584, 0.3197, 0.6155], ["O", 0.5271, 0.5836, 0.7117], ["Ga", 0.9293, 0.3684, 0.8894], ["Ga", 0.053, 0.158, 0.7426], ["Ga", 0.9883, 0.1688, 0.6293], ["N", 0.3039, 0.3357, 0.6711], ["Ga", 0.3823, 0.5347, 0.6854], ["N", 0.828, 0.1723, 0.6154], ["N", 0.4887, 0.0034, 0.6157], ["N", 0.6755, 0.0105, 0.7657], ["Ga", 0.655, 0.1707, 0.8418], ["O", 0.1424, 0.0124, 0.6661], ["Ga", 0.6805, 0.9564, 0.8863], ["Al", 0.5087, 0.6828, 0.6294], ["Al", 0.3575, 0.4899, 0.9477], ["O", 0.3579, 0.6194, 0.8532], ["N", 0.379, 0.0437, 0.9105], ["Al", 0.5148, 0.8487, 0.679], ["O", 0.7212, 0.6828, 0.9153], ["O", 0.2154, 0.8503, 0.8714], ["Al", 0.6059, 0.2019, 0.8968], ["O", 0.9338, 0.4799, 0.714], ["Ga", 0.4072, 0.3598, 0.893], ["Ga", 0.5459, 0.3492, 0.9467], ["Ga", 0.4909, 0.173, 0.626], ["N", 0.9635, 0.9947, 0.7629], ["Ga", 0.1245, 0.3086, 0.6877], ["Al", 0.3519, 0.015, 0.9472], ["Ga", 0.509, 0.4696, 0.7926], ["O", 0.7883, 0.3192, 0.7614], ["N", 0.6591, 0.3432, 0.6153], ["N", 0.53, 0.5069, 0.9607], ["Al", 0.8281, 0.3112, 0.9483], ["O", 0.2135, 0.3479, 0.9623], ["O", 0.9829, 0.2554, 0.8677], ["Ga", 0.6619, 0.5097, 0.6305], ["Ga", 0.6595, 0.9965, 0.6257], ["Al", 0.5353, 0.5861, 0.747], ["Ga", 0.1952, 0.9946, 0.8901], ["Ga", 0.8013, 0.1545, 0.6817], ["Ga", 0.1571, 0.9956, 0.6283], ["O", 0.5472, 0.505, 0.87], ["Ga", 0.1464, 0.5571, 0.9392], ["O", 0.8498, 0.6963, 0.9639], ["O", 0.0911, 0.4122, 0.9124], ["N", 0.6693, 0.7929, 0.8693], ["O", 0.9769, 0.4959, 0.6156], ["O", 0.8063, 0.6534, 0.7135], ["Ga", 0.0069, 0.2546, 0.8288], ["O", 0.1007, 0.558, 0.864], ["Ga", 0.8542, 0.819, 0.8816], ["N", 0.5825, 0.0475, 0.8735], ["O", 0.1845, 0.8877, 0.9635], ["O", 0.8414, 0.6501, 0.6158], ["N", 0.319, 0.1673, 0.6156], ["Ga", 0.8136, 0.5178, 0.6917], ["O", 0.767, 0.2947, 0.6665], ["O", 0.3948, 0.1794, 0.9629], ["Al", 0.2042, 0.5901, 0.8334], ["O", 0.6777, 0.1455, 0.709], ["O", 0.352, 0.694, 0.6165], ["Ga", 0.3273, 0.3376, 0.6317], ["N", 0.2007, 0.4993, 0.6939], ["O", 0.8239, 0.2, 0.82], ["O", 0.6436, 0.3641, 0.7088], ["N", 0.3303, 0.6411, 0.9593], ["Ga", 0.4884, 0.8157, 0.947], ["O", 0.3936, 0.2778, 0.7999], ["O", 0.7011, 0.5612, 0.6666], ["O", 0.3582, 0.8476, 0.6655], ["O", 0.8089, 0.8708, 0.6892], ["Ga", 0.3068, 0.1703, 0.6829], ["O", 0.7694, 0.2469, 0.9153], ["Ga", 0.7746, 0.9231, 0.7622], ["Al", 0.2059, 0.1845, 0.7972], ["O", 0.1677, 0.2707, 0.7703], ["O", 0.8374, 0.1653, 0.9632], ["Ga", 0.8323, 0.0076, 0.9444], ["O", 0.8812, 0.6719, 0.8709], ["N", 0.564, 0.1483, 0.8094], ["N", 0.9732, 0.7145, 0.7708], ["O", 0.6174, 0.6069, 0.816], ["O", 0.5066, 0.8382, 0.9091], ["Ga", 0.0288, 0.1335, 0.8861], ["Ga", 0.561, 0.6514, 0.8966], ["Al", 0.9384, 0.3755, 0.7403], ["N", 0.5677, 0.3472, 0.9082], ["N", 0.493, 0.5082, 0.6178], ["N", 0.6672, 0.8344, 0.9597], ["O", 0.2071, 0.6855, 0.91], ["Al", 0.3326, 0.8378, 0.6294], ["O", 0.2298, 0.1961, 0.8915], ["O", 0.1432, 0.4304, 0.815], ["Ga", 0.3922, 0.9071, 0.8888], ["Ga", 0.8147, 0.33, 0.6291], ["Ga", 0.6335, 0.3319, 0.7464], ["O", 0.0078, 0.0176, 0.615], ["O", 0.0272, 0.9748, 0.8721], ["O", 0.4668, 0.8812, 0.7128]]}, "structure_after_r2scan": {"lattice_angstrom": [[9.567, 5.524, 0.0], [-9.567, 5.524, 0.0], [0.0, 0.0, 48.655]], "sites_fractional": [["Ga", 0.9959, 0.4985, 0.5768], ["Ga", 0.1631, 0.8316, 0.5779], ["Ga", 0.9953, 0.0015, 0.5759], ["Ga", 0.1635, 0.3334, 0.5766], ["Ga", 0.3344, 0.6704, 0.5771], ["Ga", 0.3268, 0.1673, 0.576], ["Ga", 0.4977, 0.501, 0.5776], ["Ga", 0.6653, 0.8338, 0.577], ["Ga", 0.4956, 0.9998, 0.5761], ["Ga", 0.6642, 0.3372, 0.5759], ["Ga", 0.8323, 0.667, 0.5771], ["Ga", 0.8289, 0.1674, 0.5758], ["N", 0.1643, 0.6657, 0.5646], ["N", 0.3269, 0.9987, 0.5635], ["N", 0.1619, 0.1678, 0.5626], ["N", 0.3305, 0.5015, 0.5644], ["N", 0.4969, 0.8345, 0.5625], ["N", 0.4954, 0.3343, 0.5632], ["N", 0.6661, 0.6655, 0.5637], ["N", 0.8313, 0.0018, 0.5629], ["N", 0.6627, 0.1684, 0.563], ["N", 0.8328, 0.5017, 0.5629], ["N", 0.9982, 0.8345, 0.5643], ["N", 0.9984, 0.3347, 0.5636], ["Ga", 0.1668, 0.6668, 0.5239], ["Ga", 0.3325, 0.9996, 0.5235], ["Ga", 0.1662, 0.1669, 0.523], ["Ga", 0.3333, 0.5004, 0.5238], ["Ga", 0.4998, 0.8336, 0.5232], ["Ga", 0.4995, 0.3337, 0.5234], ["Ga", 0.6667, 0.6665, 0.5237], ["Ga", 0.8329, 1.0, 0.5232], ["Ga", 0.6659, 0.1667, 0.5232], ["Ga", 0.8333, 0.5003, 0.5232], ["Ga", 0.9999, 0.8333, 0.5237], ["Ga", 0.0, 0.3336, 0.5234], ["N", 0.0, 0.5, 0.5101], ["N", 0.1667, 0.8333, 0.5101], ["N", 0.0, 0.0, 0.5101], ["N", 0.1667, 0.3333, 0.5101], ["N", 0.3333, 0.6667, 0.5101], ["N", 0.3333, 0.1667, 0.5101], ["N", 0.5, 0.5, 0.5101], ["N", 0.6667, 0.8333, 0.5101], ["N", 0.5, 0.0, 0.5101], ["N", 0.6667, 0.3333, 0.5101], ["N", 0.8333, 0.6667, 0.5101], ["N", 0.8333, 0.1667, 0.5101], ["Ga", 0.0, 0.5, 0.4699], ["Ga", 0.1667, 0.8333, 0.4699], ["Ga", 0.0, 0.0, 0.4699], ["Ga", 0.1667, 0.3333, 0.4699], ["Ga", 0.3333, 0.6667, 0.4699], ["Ga", 0.3333, 0.1667, 0.4699], ["Ga", 0.5, 0.5, 0.4699], ["Ga", 0.6667, 0.8333, 0.4699], ["Ga", 0.5, 0.0, 0.4699], ["Ga", 0.6667, 0.3333, 0.4699], ["Ga", 0.8333, 0.6667, 0.4699], ["Ga", 0.8333, 0.1667, 0.4699], ["N", 0.1667, 0.6667, 0.4568], ["N", 0.3333, 1.0, 0.4568], ["N", 0.1667, 0.1667, 0.4568], ["N", 0.3333, 0.5, 0.4568], ["N", 0.5, 0.8333, 0.4568], ["N", 0.5, 0.3333, 0.4568], ["N", 0.6667, 0.6667, 0.4568], ["N", 0.8333, 1.0, 0.4568], ["N", 0.6667, 0.1667, 0.4568], ["N", 0.8333, 0.5, 0.4568], ["N", 0.0, 0.8333, 0.4568], ["N", 1.0, 0.3333, 0.4568], ["Ga", 0.1667, 0.6667, 0.4165], ["Ga", 0.3333, 1.0, 0.4165], ["Ga", 0.1667, 0.1667, 0.4165], ["Ga", 0.3333, 0.5, 0.4165], ["Ga", 0.5, 0.8333, 0.4165], ["Ga", 0.5, 0.3333, 0.4165], ["Ga", 0.6667, 0.6667, 0.4165], ["Ga", 0.8333, 1.0, 0.4165], ["Ga", 0.6667, 0.1667, 0.4165], ["Ga", 0.8333, 0.5, 0.4165], ["Ga", 0.0, 0.8333, 0.4165], ["Ga", 1.0, 0.3333, 0.4165], ["N", 0.0, 0.5, 0.4034], ["N", 0.1667, 0.8333, 0.4034], ["N", 0.0, 0.0, 0.4034], ["N", 0.1667, 0.3333, 0.4034], ["N", 0.3333, 0.6667, 0.4034], ["N", 0.3333, 0.1667, 0.4034], ["N", 0.5, 0.5, 0.4034], ["N", 0.6667, 0.8333, 0.4034], ["N", 0.5, 0.0, 0.4034], ["N", 0.6667, 0.3333, 0.4034], ["N", 0.8333, 0.6667, 0.4034], ["N", 0.8333, 0.1667, 0.4034], ["Ga", 0.0, 0.5, 0.3631], ["Ga", 0.1667, 0.8333, 0.3631], ["Ga", 0.0, 0.0, 0.3631], ["Ga", 0.1667, 0.3333, 0.3631], ["Ga", 0.3333, 0.6667, 0.3631], ["Ga", 0.3333, 0.1667, 0.3631], ["Ga", 0.5, 0.5, 0.3631], ["Ga", 0.6667, 0.8333, 0.3631], ["Ga", 0.5, 0.0, 0.3631], ["Ga", 0.6667, 0.3333, 0.3631], ["Ga", 0.8333, 0.6667, 0.3631], ["Ga", 0.8333, 0.1667, 0.3631], ["N", 0.1667, 0.6667, 0.35], ["N", 0.3333, 1.0, 0.35], ["N", 0.1667, 0.1667, 0.35], ["N", 0.3333, 0.5, 0.35], ["N", 0.5, 0.8333, 0.35], ["N", 0.5, 0.3333, 0.35], ["N", 0.6667, 0.6667, 0.35], ["N", 0.8333, 1.0, 0.35], ["N", 0.6667, 0.1667, 0.35], ["N", 0.8333, 0.5, 0.35], ["N", 0.0, 0.8333, 0.35], ["N", 1.0, 0.3333, 0.35], ["H", 0.3333, 1.0, 0.329], ["H", 0.1667, 0.1667, 0.329], ["H", 0.3333, 0.5, 0.329], ["H", 0.5, 0.8333, 0.329], ["H", 0.6667, 0.6667, 0.329], ["H", 0.6667, 0.1667, 0.329], ["H", 0.8333, 0.5, 0.329], ["H", 0.0, 0.8333, 0.329], ["H", 1.0, 0.3333, 0.329], ["Ga", 0.0005, 0.4963, 0.0002], ["Ga", 0.1725, 0.839, 0.0011], ["Ga", 0.0012, 0.0003, 0.9996], ["Ga", 0.1733, 0.3327, 0.9986], ["Ga", 0.3315, 0.6591, 0.9987], ["Ga", 0.3403, 0.1695, 1.0], ["Ga", 0.5049, 0.4995, 0.0002], ["Ga", 0.667, 0.8331, 0.9992], ["Ga", 0.5001, 0.9959, 0.0004], ["Ga", 0.6706, 0.3318, 0.0016], ["Ga", 0.8382, 0.6682, 0.002], ["Ga", 0.8371, 0.1649, 0.0012], ["N", 0.1669, 0.6666, 0.0119], ["N", 0.3385, 0.0027, 0.014], ["N", 0.17, 0.164, 0.0123], ["N", 0.338, 0.499, 0.0138], ["N", 0.4986, 0.8287, 0.0129], ["N", 0.5053, 0.3342, 0.0138], ["N", 0.6705, 0.6684, 0.0135], ["N", 0.8346, 0.998, 0.0133], ["N", 0.6679, 0.1628, 0.0133], ["N", 0.8371, 0.5003, 0.0136], ["N", 0.0044, 0.8358, 0.0136], ["N", 0.0051, 0.3323, 0.0131], ["Ga", 0.1671, 0.6666, 0.0529], ["Ga", 0.3344, 0.0009, 0.0537], ["Ga", 0.1672, 0.1667, 0.0528], ["Ga", 0.3339, 0.5, 0.0533], ["Ga", 0.4996, 0.8322, 0.053], ["Ga", 0.5003, 0.3337, 0.0536], ["Ga", 0.6665, 0.667, 0.0534], ["Ga", 0.8333, 0.9993, 0.0534], ["Ga", 0.6664, 0.1656, 0.0535], ["Ga", 0.8341, 0.5002, 0.0537], ["Ga", 0.0008, 0.8343, 0.0536], ["Ga", 0.0014, 0.3333, 0.0532], ["N", 0.0, 0.5, 0.0665], ["N", 0.1667, 0.8333, 0.0665], ["N", 0.0, 0.0, 0.0665], ["N", 0.1667, 0.3333, 0.0665], ["N", 0.3333, 0.6667, 0.0665], ["N", 0.3333, 0.1667, 0.0665], ["N", 0.5, 0.5, 0.0665], ["N", 0.6667, 0.8333, 0.0665], ["N", 0.5, 0.0, 0.0665], ["N", 0.6667, 0.3333, 0.0665], ["N", 0.8333, 0.6667, 0.0665], ["N", 0.8333, 0.1667, 0.0665], ["Ga", 0.0, 0.5, 0.1068], ["Ga", 0.1667, 0.8333, 0.1068], ["Ga", 0.0, 0.0, 0.1068], ["Ga", 0.1667, 0.3333, 0.1068], ["Ga", 0.3333, 0.6667, 0.1068], ["Ga", 0.3333, 0.1667, 0.1068], ["Ga", 0.5, 0.5, 0.1068], ["Ga", 0.6667, 0.8333, 0.1068], ["Ga", 0.5, 0.0, 0.1068], ["Ga", 0.6667, 0.3333, 0.1068], ["Ga", 0.8333, 0.6667, 0.1068], ["Ga", 0.8333, 0.1667, 0.1068], ["N", 0.1667, 0.6667, 0.1199], ["N", 0.3333, 1.0, 0.1199], ["N", 0.1667, 0.1667, 0.1199], ["N", 0.3333, 0.5, 0.1199], ["N", 0.5, 0.8333, 0.1199], ["N", 0.5, 0.3333, 0.1199], ["N", 0.6667, 0.6667, 0.1199], ["N", 0.8333, 1.0, 0.1199], ["N", 0.6667, 0.1667, 0.1199], ["N", 0.8333, 0.5, 0.1199], ["N", 0.0, 0.8333, 0.1199], ["N", 1.0, 0.3333, 0.1199], ["Ga", 0.1667, 0.6667, 0.1601], ["Ga", 0.3333, 1.0, 0.1601], ["Ga", 0.1667, 0.1667, 0.1601], ["Ga", 0.3333, 0.5, 0.1601], ["Ga", 0.5, 0.8333, 0.1601], ["Ga", 0.5, 0.3333, 0.1601], ["Ga", 0.6667, 0.6667, 0.1601], ["Ga", 0.8333, 1.0, 0.1601], ["Ga", 0.6667, 0.1667, 0.1601], ["Ga", 0.8333, 0.5, 0.1601], ["Ga", 0.0, 0.8333, 0.1601], ["Ga", 1.0, 0.3333, 0.1601], ["N", 0.0, 0.5, 0.1733], ["N", 0.1667, 0.8333, 0.1733], ["N", 0.0, 0.0, 0.1733], ["N", 0.1667, 0.3333, 0.1733], ["N", 0.3333, 0.6667, 0.1733], ["N", 0.3333, 0.1667, 0.1733], ["N", 0.5, 0.5, 0.1733], ["N", 0.6667, 0.8333, 0.1733], ["N", 0.5, 0.0, 0.1733], ["N", 0.6667, 0.3333, 0.1733], ["N", 0.8333, 0.6667, 0.1733], ["N", 0.8333, 0.1667, 0.1733], ["Ga", 0.0, 0.5, 0.2135], ["Ga", 0.1667, 0.8333, 0.2135], ["Ga", 0.0, 0.0, 0.2135], ["Ga", 0.1667, 0.3333, 0.2135], ["Ga", 0.3333, 0.6667, 0.2135], ["Ga", 0.3333, 0.1667, 0.2135], ["Ga", 0.5, 0.5, 0.2135], ["Ga", 0.6667, 0.8333, 0.2135], ["Ga", 0.5, 0.0, 0.2135], ["Ga", 0.6667, 0.3333, 0.2135], ["Ga", 0.8333, 0.6667, 0.2135], ["Ga", 0.8333, 0.1667, 0.2135], ["N", 0.1667, 0.6667, 0.2267], ["N", 0.3333, 1.0, 0.2267], ["N", 0.1667, 0.1667, 0.2267], ["N", 0.3333, 0.5, 0.2267], ["N", 0.5, 0.8333, 0.2267], ["N", 0.5, 0.3333, 0.2267], ["N", 0.6667, 0.6667, 0.2267], ["N", 0.8333, 1.0, 0.2267], ["N", 0.6667, 0.1667, 0.2267], ["N", 0.8333, 0.5, 0.2267], ["N", 0.0, 0.8333, 0.2267], ["N", 1.0, 0.3333, 0.2267], ["H", 0.3333, 1.0, 0.2476], ["H", 0.1667, 0.1667, 0.2476], ["H", 0.3333, 0.5, 0.2476], ["H", 0.5, 0.8333, 0.2476], ["H", 0.6667, 0.6667, 0.2476], ["H", 0.6667, 0.1667, 0.2476], ["H", 0.8333, 0.5, 0.2476], ["H", 0.0, 0.8333, 0.2476], ["H", 1.0, 0.3333, 0.2476], ["O", 0.0447, 0.8265, 0.9124], ["O", 0.9545, 0.2381, 0.7258], ["O", 0.3837, 0.0751, 0.7026], ["O", 0.9739, 0.6009, 0.6666], ["O", 0.2196, 0.0311, 0.7858], ["N", 0.6567, 0.8341, 0.6147], ["Al", 0.318, 0.8933, 0.6992], ["Al", 0.5852, 0.2107, 0.6889], ["Ga", 0.9828, 0.0032, 0.6842], ["O", 0.0831, 0.1469, 0.8238], ["O", 0.1819, 0.6867, 0.8087], ["O", 0.4814, 0.2144, 0.6619], ["N", 0.1566, 0.8204, 0.619], ["Ga", 0.7906, 0.6397, 0.7519], ["N", 0.8439, 0.0044, 0.9061], ["Ga", 0.2359, 0.5461, 0.8894], ["O", 0.6511, 0.0004, 0.6648], ["Al", 0.6844, 0.673, 0.9498], ["O", 0.9813, 0.4668, 0.9618], ["Al", 0.0509, 0.683, 0.8883], ["O", 0.126, 0.141, 0.7095], ["N", 0.3709, 0.5067, 0.9097], ["Al", 0.6838, 0.6833, 0.6902], ["O", 0.4908, 0.1368, 0.7552], ["O", 0.9758, 0.9844, 0.961], ["Ga", 0.7404, 0.4951, 0.8881], ["N", 0.3938, 0.538, 0.7728], ["O", 0.69, 0.3324, 0.9634], ["Ga", 0.7033, 0.1607, 0.788], ["O", 0.7314, 0.3269, 0.8685], ["Ga", 0.0978, 0.5921, 0.6954], ["O", 0.9083, 0.518, 0.9056], ["N", 0.9656, 0.16, 0.6686], ["O", 0.0704, 0.4839, 0.7628], ["Ga", 0.0637, 0.6291, 0.7808], ["N", 0.6125, 0.4766, 0.7614], ["Al", 0.9909, 0.6502, 0.6318], ["O", 0.6866, 0.7371, 0.7544], ["Al", 0.4157, 0.134, 0.7891], ["O", 0.4639, 0.9609, 0.9623], ["Ga", 0.0473, 0.8962, 0.7721], ["N", 0.5204, 0.6946, 0.6672], ["Ga", 0.0071, 0.842, 0.9473], ["Ga", 0.5255, 0.6377, 0.8442], ["Ga", 0.5663, 0.022, 0.7383], ["O", 0.1638, 0.7629, 0.7108], ["Ga", 0.2085, 0.4509, 0.7785], ["O", 0.1582, 0.3166, 0.6154], ["O", 0.5215, 0.5797, 0.7116], ["Ga", 0.9244, 0.3697, 0.8881], ["Ga", 0.0428, 0.1523, 0.7424], ["Ga", 0.9873, 0.1666, 0.6297], ["N", 0.3037, 0.3333, 0.6709], ["Ga", 0.3792, 0.5323, 0.6853], ["N", 0.8274, 0.1708, 0.6154], ["N", 0.4887, 0.0017, 0.6158], ["N", 0.6669, 0.0058, 0.7665], ["Ga", 0.6515, 0.1694, 0.8417], ["O", 0.1411, 0.0122, 0.666], ["Ga", 0.6692, 0.9497, 0.8866], ["Al", 0.5088, 0.6814, 0.6296], ["Al", 0.3525, 0.4856, 0.9478], ["O", 0.3401, 0.6146, 0.8542], ["N", 0.3681, 0.0397, 0.9103], ["Al", 0.5145, 0.8473, 0.6796], ["O", 0.7111, 0.668, 0.9147], ["O", 0.2065, 0.8439, 0.8717], ["Al", 0.6061, 0.2014, 0.8965], ["O", 0.928, 0.4751, 0.714], ["Ga", 0.3963, 0.3525, 0.8929], ["Ga", 0.5411, 0.3446, 0.9461], ["Ga", 0.4911, 0.1714, 0.6263], ["N", 0.954, 0.9855, 0.7614], ["Ga", 0.1248, 0.3051, 0.6872], ["Al", 0.3461, 0.0117, 0.9469], ["Ga", 0.4957, 0.4644, 0.7925], ["O", 0.7782, 0.3151, 0.7615], ["N", 0.6594, 0.3415, 0.6154], ["N", 0.5258, 0.5026, 0.9606], ["Al", 0.8263, 0.3105, 0.9477], ["O", 0.2096, 0.3437, 0.9625], ["O", 0.9762, 0.2493, 0.8678], ["Ga", 0.6611, 0.5077, 0.6308], ["Ga", 0.6603, 0.995, 0.6266], ["Al", 0.5246, 0.5815, 0.7471], ["Ga", 0.1863, 0.9894, 0.8902], ["Ga", 0.8022, 0.1529, 0.6834], ["Ga", 0.1575, 0.9948, 0.6286], ["O", 0.5238, 0.4953, 0.8688], ["Ga", 0.1405, 0.5522, 0.9393], ["O", 0.8446, 0.6936, 0.9637], ["O", 0.0822, 0.407, 0.9126], ["N", 0.6567, 0.7856, 0.8692], ["O", 0.9752, 0.4943, 0.6156], ["O", 0.7995, 0.6493, 0.7138], ["Ga", 0.9976, 0.2463, 0.8291], ["O", 0.0798, 0.5447, 0.8651], ["Ga", 0.843, 0.812, 0.8799], ["N", 0.5759, 0.0462, 0.8735], ["O", 0.1795, 0.8853, 0.9636], ["O", 0.8408, 0.6483, 0.6157], ["N", 0.3198, 0.1661, 0.6155], ["Ga", 0.8076, 0.5139, 0.6924], ["O", 0.7652, 0.2899, 0.667], ["O", 0.3913, 0.1765, 0.9628], ["Al", 0.1847, 0.5803, 0.8343], ["O", 0.6713, 0.1399, 0.7096], ["O", 0.353, 0.6941, 0.6162], ["Ga", 0.3274, 0.3357, 0.6319], ["N", 0.1957, 0.4951, 0.6926], ["O", 0.8157, 0.1956, 0.8203], ["O", 0.6371, 0.3589, 0.7091], ["N", 0.325, 0.637, 0.9593], ["Ga", 0.482, 0.8114, 0.9465], ["O", 0.3818, 0.2727, 0.7999], ["O", 0.6977, 0.5579, 0.6668], ["O", 0.358, 0.8465, 0.6656], ["O", 0.807, 0.8677, 0.6891], ["Ga", 0.3059, 0.1681, 0.6832], ["O", 0.764, 0.2421, 0.9154], ["Ga", 0.7658, 0.9183, 0.7626], ["Al", 0.1946, 0.1767, 0.797], ["O", 0.1541, 0.2633, 0.7706], ["O", 0.8341, 0.1633, 0.9628], ["Ga", 0.8263, 0.0042, 0.944], ["O", 0.8738, 0.6651, 0.8715], ["N", 0.5562, 0.1474, 0.8098], ["N", 0.9606, 0.7074, 0.771], ["O", 0.6006, 0.6044, 0.8159], ["O", 0.4969, 0.8365, 0.9091], ["Ga", 0.0185, 0.126, 0.8861], ["Ga", 0.5517, 0.6398, 0.8961], ["Al", 0.9277, 0.3687, 0.7404], ["N", 0.5624, 0.344, 0.9075], ["N", 0.4928, 0.5068, 0.6176], ["N", 0.6615, 0.8298, 0.9592], ["O", 0.2002, 0.68, 0.9102], ["Al", 0.3323, 0.8362, 0.6298], ["O", 0.2191, 0.1891, 0.8916], ["O", 0.1319, 0.4229, 0.8158], ["Ga", 0.386, 0.9068, 0.8887], ["Ga", 0.8143, 0.3279, 0.6299], ["Ga", 0.6229, 0.3275, 0.7467], ["O", 0.0086, 0.0169, 0.6147], ["O", 0.017, 0.9675, 0.8718], ["O", 0.4627, 0.8764, 0.7132]]}, "definitions": "The barrier for holes is the channel's valence edge less the insulator's, and that for electrons is the insulator's conduction edge less the channel's. By our own rule, the glass's valence edge passes over one filled level for every 20 anions, which in oxides usually puts it 0.2 to 0.7 eV under the highest, and with nitrogen can put it further. Its conduction edge passes over up to as many empty levels that are spread over fewer than ten atoms.", "run_times": ["r²SCAN and HSE06 on the channel's crystal (4 atoms): 11 s on 16 vCPUs (Intel Xeon).", "melt, quench and vibrations of the glass with PET-MAD, 6 runs (129 atoms): 3,050 to 4,004 s each on 4 vCPUs (AMD EPYC).", "r²SCAN relaxation of the glass in the DFT code, 6 runs (129 atoms): 147 to 541 s each on 16 vCPUs (AMD EPYC, Intel Xeon).", "levels of the glass in the DFT code, once with HSE06 and twice with dielectric-dependent PBE0, 6 runs (129 atoms): 323 to 1,130 s each on 16 vCPUs (AMD EPYC, Intel Xeon).", "melt and quench of the insulator on the channel with PET-MAD, 10 runs (314 atoms): 800 to 1,915 s each on 16 vCPUs (AMD EPYC, Intel Xeon).", "r²SCAN relaxation of the stack in the DFT code, 10 runs (404 atoms): 433 to 1,512 s each on 16 vCPUs (Intel Xeon)."]}